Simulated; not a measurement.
{"formula": "Tl4ZrS4", "space_group": "P-1", "property": "electric field gradients and quadrupole couplings", "method": {"name": "r²SCAN+rVV10", "program": "dft", "known_error": "In our tests on 74 crystals, 83 quadrupole couplings of various elements lay typically 10% from the measured ones, and within 25% four times in five, though small ones can be far off."}, "notes": ["The gradients are for atoms at rest. Vzz is the tensor's principal value of largest size. A coupling is the size of eQVzz/h, for the isotope's tabulated quadrupole moment Q (Stone, IAEA, INDC(NDS)-0833, 2021). A site's number counts its element's sites in the structure's order.", "Spin–orbit coupling is left out, which can move the gradients at and beside Tl. In our tests it moved some heavy elements' by next to nothing, and Bi's in Bi₂Se₃ by over half.", "The remaining notes are on the crystal's structure and ground state.", "The gap in r²SCAN+rVV10 is typically 20 to 30% too narrow, by our tests.", "With spin–orbit coupling a gap in r²SCAN+rVV10 is usually too narrow, so it needn't be nearer the real one than the gap without."], "caution": "Some of these results are doubtful; see the notes after them.", "structure": {"cell": {"a": 9.045, "b": 9.04, "c": 15.507, "alpha": 103.93, "beta": 105.12, "gamma": 90.19}, "sites": [["Tl", "2i", 0.051, 0.584, 0.801], ["Tl", "2i", 0.2209, 0.2236, 0.4005], ["Tl", "2i", 0.2238, 0.5882, 0.5978], ["Tl", "2i", 0.2274, 0.9497, 0.7962], ["Tl", "2i", 0.2288, 0.4006, 0.9935], ["Tl", "2i", 0.3808, 0.5945, 0.3926], ["Tl", "2i", 0.3924, 0.2048, 0.1941], ["Tl", "2i", 0.3946, 0.7798, 0.999], ["Tl", "2i", 0.4149, 0.9616, 0.5998], ["Tl", "2i", 0.4194, 0.4028, 0.8], ["Zr", "1a", 0, 0, 0], ["Zr", "2i", 0.0172, 0.1829, 0.5996], ["Zr", "2i", 0.1745, 0.8072, 0.1994], ["S", "2i", 0.0605, 0.5485, 0.4031], ["S", "2i", 0.0672, 0.8934, 0.5791], ["S", "2i", 0.071, 0.7304, 0.0201], ["S", "2i", 0.0891, 0.0821, 0.1792], ["S", "2i", 0.0979, 0.2375, 0.7778], ["S", "2i", 0.2386, 0.5347, 0.1958], ["S", "2i", 0.2538, 0.886, 0.3787], ["S", "2i", 0.275, 0.0718, 0.9977], ["S", "2i", 0.2903, 0.2522, 0.6041], ["S", "2i", 0.4438, 0.8788, 0.1962]], "relaxed_in": "r²SCAN+rVV10", "starting_structure": "a measured one from the Crystallography Open Database"}, "values": {"sites": {"Tl1": {"Vzz_1e21_V_per_m2": -15.4, "asymmetry": 0.6}, "Tl2": {"Vzz_1e21_V_per_m2": -7.47, "asymmetry": 0.5}, "Tl3": {"Vzz_1e21_V_per_m2": -15.8, "asymmetry": 0.6}, "Tl4": {"Vzz_1e21_V_per_m2": -9.11, "asymmetry": 0.66}, "Tl5": {"Vzz_1e21_V_per_m2": -9.24, "asymmetry": 0.95}, "Tl6": {"Vzz_1e21_V_per_m2": -11.3, "asymmetry": 0.05}, "Tl7": {"Vzz_1e21_V_per_m2": -12.8, "asymmetry": 0.24}, "Tl8": {"Vzz_1e21_V_per_m2": -15.1, "asymmetry": 0.58}, "Tl9": {"Vzz_1e21_V_per_m2": -15.7, "asymmetry": 0.67}, "Tl10": {"Vzz_1e21_V_per_m2": -15.2, "asymmetry": 0.65}, "Zr1": {"Vzz_1e21_V_per_m2": 2.54, "asymmetry": 0.91, "isotope": "91Zr", "quadrupole_coupling_size_MHz": 10.8, "highest_NQR_line_MHz": 2.9}, "Zr2": {"Vzz_1e21_V_per_m2": -1.01, "asymmetry": 0.59, "isotope": "91Zr", "quadrupole_coupling_size_MHz": 4.31, "highest_NQR_line_MHz": 1.22}, "Zr3": {"Vzz_1e21_V_per_m2": -1.58, "asymmetry": 0.72, "isotope": "91Zr", "quadrupole_coupling_size_MHz": 6.74, "highest_NQR_line_MHz": 1.87}, "S1": {"Vzz_1e21_V_per_m2": 2.93, "asymmetry": 0.98, "isotope": "33S", "quadrupole_coupling_size_MHz": 4.92, "highest_NQR_line_MHz": 2.83}, "S2": {"Vzz_1e21_V_per_m2": 2.89, "asymmetry": 0.49, "Vzz_axis": "at 83° to its shortest bond (to Zr)", "isotope": "33S", "quadrupole_coupling_size_MHz": 4.85, "highest_NQR_line_MHz": 2.52}, "S3": {"Vzz_1e21_V_per_m2": 2.84, "asymmetry": 0.51, "Vzz_axis": "towards a neighbouring Tl", "isotope": "33S", "quadrupole_coupling_size_MHz": 4.76, "highest_NQR_line_MHz": 2.48}, "S4": {"Vzz_1e21_V_per_m2": 1.93, "asymmetry": 0.59, "Vzz_axis": "towards a neighbouring Tl", "isotope": "33S", "quadrupole_coupling_size_MHz": 3.24, "highest_NQR_line_MHz": 1.71}, "S5": {"Vzz_1e21_V_per_m2": 3.0, "asymmetry": 0.3, "Vzz_axis": "at 89° to its shortest bond (to Zr)", "isotope": "33S", "quadrupole_coupling_size_MHz": 5.03, "highest_NQR_line_MHz": 2.55}, "S6": {"Vzz_1e21_V_per_m2": -3.36, "asymmetry": 0.26, "Vzz_axis": "towards a neighbouring Zr", "isotope": "33S", "quadrupole_coupling_size_MHz": 5.64, "highest_NQR_line_MHz": 2.85}, "S7": {"Vzz_1e21_V_per_m2": 2.67, "asymmetry": 0.48, "Vzz_axis": "at 80° to its shortest bond (to Zr)", "isotope": "33S", "quadrupole_coupling_size_MHz": 4.48, "highest_NQR_line_MHz": 2.32}, "S8": {"Vzz_1e21_V_per_m2": -3.3, "asymmetry": 0.9, "Vzz_axis": "towards a neighbouring Zr", "isotope": "33S", "quadrupole_coupling_size_MHz": 5.54, "highest_NQR_line_MHz": 3.12}, "S9": {"Vzz_1e21_V_per_m2": -3.22, "asymmetry": 0.43, "Vzz_axis": "towards a neighbouring Zr", "isotope": "33S", "quadrupole_coupling_size_MHz": 5.4, "highest_NQR_line_MHz": 2.79}, "S10": {"Vzz_1e21_V_per_m2": -3.32, "asymmetry": 0.73, "Vzz_axis": "towards a neighbouring Zr", "isotope": "33S", "quadrupole_coupling_size_MHz": 5.57, "highest_NQR_line_MHz": 3.03}}}, "ground_state": {"method": "r²SCAN+rVV10", "program": "dft", "energy_above_hull_meV_per_atom": 0, "magnetic_order": "none"}, "notes_on_the_results": {"notes": ["By Löwdin's projections, S10's p orbital along the axis of Vzz holds 1.60 electrons, and the two across it 1.52 each on average; S6's p orbital along the axis of Vzz holds 1.59 electrons, and the two across it 1.52 each on average; S8's p orbital along the axis of Vzz holds 1.61 electrons, and the two across it 1.52 each on average. These counts move charge from anions to cations, so they compare only between sites with like neighbours, and to about 0.03 electron. In our tests an imbalance of under 0.2 electron followed the gradient poorly.", "We haven't compared a gradient at Tl1, Tl2, Tl3, Tl4, Tl5, Tl6, Tl7, Tl8, Tl9 and Tl10 with measurement, so the known error doesn't cover it.", "Where the asymmetry is near 1, Vzz's sign and axis say little.", "The remaining notes are on the crystal's structure and ground state.", "The ground state's band edges weren't searched for again with spin–orbit coupling, so its gap with that may be too wide."]}, "run_times": {"this_property": ["r²SCAN+rVV10 single point with electric field gradients (45 atoms, 40 k-points): 52 s on 16 vCPUs (AMD EPYC).", "r²SCAN+rVV10 single point (45 atoms, 40 k-points): 88 s on 16 vCPUs (AMD EPYC).", "Together these used 37 vCPU-minutes."]}}